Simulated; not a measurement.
{"series": "Guests put into the same voids of amorphous Ta₄N₅, in which only the guest changes", "guest": "P", "host": "amorphous Ta₄N₅", "what": "One extra P atom, put in turn into each cell's roomiest void and the roomiest that lies 4.5 Å or more from that, and the lowest way that was found out of the place in which it comes to rest. That can be the site of a host atom, which it has pushed away. These are single hops, often uphill or with neighbours moving too, and not a path across the film.", "method": "Plane-wave PAW DFT in our DFT code, in neutral cells at the host's own lattice, with a Gaussian smearing of 0.1 eV and no vibrational terms. r²SCAN relaxed the atoms to about 0.025 eV/Å, and ran climbing-image elastic bands to 0.06, at the one k-point (¼, ¼, ¼) and without the program's default test that a top has only one unstable direction. Its energies are single points with a search for lower electronic states, on a shifted 2×2×2 mesh, with a smooth cutoff centred on 510 eV, and are extrapolated to no smearing. PBEsol and RPBE have the same structures, scaled to the host's volume in that functional, with no relaxation or search of their own, so a very low barrier can come out negative. They start from r²SCAN's state, or for a foreign guest from V to Ni afresh, with a moment on it.", "search": "The learned potential PET-MAD-S 1.6 let the guest fall, up to six times, to any lower state that it found within 2 Å or behind a barrier under 0.3 eV. It then pulled it in up to 16 directions until it rested in a well 2 Å or more away, and relaxed up to six of those paths. r²SCAN ran up to four of the lowest. From r²SCAN's start, another learned potential then made bands to up to 32 points around the guest, and r²SCAN ran up to three of the lowest. Where r²SCAN met a lower start, both searches proposed again from there, for up to six rounds in all. r²SCAN's lowest band from the last start that moves the guest 1.8 Å or more is given, with any that ends in a well preferred.", "definitions": "The solution energy is the cell's with the guest, less the host's and that of an atom of the guest's element. Where the host relaxed to a lower state once the guest was taken out, that state is the reference (host_settled_by_eV). The barrier is the path's top over its start, and the top over the element is the sum of those two. Any settling of the glass along the path counts in its top and end. Where the guest's resting place includes the chief moves of a still lower state, which the same cell reached once a guest was taken out in another run, that one is the reference (host_settled_in_another_run_by_eV). An element's reference is its crystal, relaxed in each functional: black P, which swells by over 30% in RPBE. A rate is (kT/h) exp(−barrier/kT), with that prefactor assumed, for a guest that is already at the start. It ignores the hop back, and so is no rate of diffusion. Neighbours lie within 0.45 Å of the sum of the two covalent radii. Charges and volumes are Bader's, and are null where the program warned of unstable basins at or beside the guest, and for Be, whose charges proved erratic. Moments are Hirshfeld's, and in a host that is otherwise no magnet a small one on the cell alone may be an artefact. atoms_near lists those within 3.6 Å of the guest, by their x, y and z from it in Å. band is at the one k-point, and gives each image's distance of the guest from its start in Å, and its energy in eV. Of the other bands, an unfinished one was usually stopped as too high, so its top is no saddle, and one to no well ends under 0.05 eV below its top. band's_warnings are the program's own codes. estimated_change_at_a_relaxed_volume_eV comes from the pressures and the bulk modulus, and isn't included in any value.", "lab_check": "This missed its check. It rests on three loose measurements of Cu's activation energy, with a mark of 25% on average. The last probably includes the energy of solution, and our mean top over the element is 58% under it. We found no value that we could use for amorphous Ta–N, Ta–Si–N, Ti–Si–N, W–N or a carbide. In 32 scored cases in metallic glasses the same barrier was on average 53% off, and too low in all. So these single hops' barriers and rates shouldn't be taken for those of long-range diffusion. No solution energy was checked.", "known_errors": "Sites differ, so in nitrides and carbides a case's mean solution energy has a standard error of about 0.24 eV (34% of its typical size), and its mean barrier one of 0.23 eV (18%). In other hosts those are 0.16 eV (26%) and 0.18 eV (16%). A missed path leaves a barrier too high, and a missed site leaves a solution energy too high and usually its barrier too low. A settling of the glass that no run exposed counts as binding, and leaves a solution energy too low. The later rounds of the search lowered the first round's top by over 0.1 eV in 161 of 791 voids. In 5% of hops the motion across the top is chiefly the host's, so the barrier of the guest's own step may differ. In 15 cases, a search twice as hard from another seed moved 90 solution energies by a mean of 0.24 eV (31% of their mean size): 22 down and 14 up by over 0.1 eV, and at worst by 2.0. It moved 88 barriers by a mean of 0.29 eV (22% of their mean size): 22 down and 24 up by over 0.1 eV, and at worst by 2.5. It moved those 15 cases' mean barriers by a mean of 0.16 eV (12% of their mean size). Going from the one k-point to the mesh moved 1309 barriers of voids and vacancies by a mean of 0.05 eV (5% of their mean size), and a 3×3×3 mesh then moved 16 voids' barriers by a mean of 0.02 eV (1% of their mean size). VASP's r²SCAN, on the same structures, differed from 23 barriers by a mean of 0.005 eV (0.5% of their mean size). The test of a top's order left 13 voids' barriers unchanged, 12 of them in metallic glasses. Three more, in trial cells of nitrides, gave no comparison, as the repeat found a lower start. No larger cell was tried.", "the_host": {"cells": "3 periodic cells with no surface, chosen from four or five for a low energy and no strong Bragg peak, though so small a cell can be partly ordered or demixed. Learned potentials quenched them from the melt (NEP89, under 1 GPa, at about 600 K/ps), with springs to keep hot anions from pairing. The learned PET-MAD-S 1.6 annealed each briefly and kept whichever of 330 or more local disturbances, swaps of unlike atoms among them, lowered it, and r²SCAN relaxed it to about zero stress. Such a glass can still settle further, and a deposited film can be more porous, less pure or crystalline.", "atoms_in_a_cell": {"N": 65, "Ta": 52}, "in_r²SCAN_without_spin": {"density_g_cm3": 12.26, "one_cell's_rough_bulk_modulus_GPa": 240, "states_at_the_Fermi_level_per_eV_and_atom": 0.22, "mean_Bader_charges_e": {"N": -1.66, "Ta": 2.08}}}, "over_the_voids": {"solution_energy_eV": {"count": 6, "mean": {"r²SCAN": -0.12, "PBEsol": -0.36, "RPBE": 0.12}, "r²SCAN's_range": [-1.37, 1.1], "r²SCAN's_standard_error": 0.47, "methods'_agreement_beyond_0.05_eV": {"on_each_member's_sign": {"agree": 6, "disagree": 0}, "on_each_pair's_order": {"agree": 14, "disagree": 1}}}, "barrier_eV": {"count": 6, "mean": {"r²SCAN": 2.1, "PBEsol": 1.87, "RPBE": 1.91}, "r²SCAN's_range": [0.89, 4.5], "r²SCAN's_standard_error": 0.6, "methods'_agreement_beyond_0.05_eV": {"on_each_member's_sign": {"agree": 6, "disagree": 0}, "on_each_pair's_order": {"agree": 14, "disagree": 1}}}, "top_over_the_element_eV": {"count": 6, "mean": {"r²SCAN": 1.98, "PBEsol": 1.52, "RPBE": 2.03}, "r²SCAN's_range": [0.76, 3.47], "r²SCAN's_standard_error": 0.35, "methods'_agreement_beyond_0.05_eV": {"on_each_member's_sign": {"agree": 6, "disagree": 0}, "on_each_pair's_order": {"agree": 9, "disagree": 1, "too_close_to_tell": 5}}}}, "voids": [{"cell": 1, "took_the_site_of_a_host_atom": "N", "doubts": ["Some of these results are doubtful; see the notes after them."], "solution_energy_eV": {"r²SCAN": 0.77, "PBEsol": 0.39, "RPBE": 0.77}, "barrier_eV": {"r²SCAN": 1.01, "PBEsol": 1.05, "RPBE": 1.07}, "top_over_the_element_eV": {"r²SCAN": 1.78, "PBEsol": 1.44, "RPBE": 1.84}, "end_over_start_eV": {"r²SCAN": 0.09, "PBEsol": 0.53, "RPBE": 0.43}, "log10_of_the_hop's_rate_per_s": {"100 °C": {"r²SCAN": -0.7, "PBEsol": -1.3, "RPBE": -1.6, "spread": 0.9}, "400 °C": {"r²SCAN": 5.6, "PBEsol": 5.3, "RPBE": 5.1, "spread": 0.5}}, "in_r²SCAN": {"start's_distance_from_the_void_Å": 2.0, "at_the_start": {"neighbours": {"Ta": {"count": 5, "shortest_Å": 2.34, "mean_Å": 2.52}}, "charge_e": -1.22, "volume_Å³": 20.5, "moment_μB": 0.0, "atoms_near": "Ta 1.39 -1.30 -1.36; Ta -1.85 -0.40 1.58; Ta 1.13 1.40 1.70; Ta 1.10 -1.49 1.83; Ta -1.09 2.47 -0.23; N -1.17 1.69 1.79; N 0.28 2.22 -1.56; N 2.66 -0.23 1.46; N -2.75 -1.44 0.13; N -0.85 -2.02 2.29; N 2.43 2.15 0.08; N 1.01 0.04 -3.13; Ta 2.20 1.57 -2.05; N -2.92 1.69 -0.55; N 3.15 -0.15 -1.35; N 1.13 0.03 3.30"}, "host_atoms_displaced_over_1_Å_at_the_start": {"N": 3}, "rise_in_the_cell's_pressure_on_insertion_GPa": 2.16, "estimated_change_at_a_relaxed_volume_eV": {"solution_energy": -0.08, "barrier": 0.02}, "at_the_top": {"neighbours": {"Ta": {"count": 4, "shortest_Å": 2.32, "mean_Å": 2.55}}, "charge_e": -1.13, "volume_Å³": 21.0, "moment_μB": 0.0, "atoms_near": "Ta 2.14 -0.09 -0.88; Ta -1.32 0.59 1.94; Ta 1.63 -0.33 2.11; Ta 0.11 -2.36 -1.42; N -2.63 -0.44 0.76; N -0.24 -0.98 2.68; N -1.32 -1.14 -2.51; N 1.46 -1.08 -2.55; N -0.46 2.61 1.77; N 0.17 -3.20 0.53; Ta 1.78 2.39 1.31; Ta -2.71 -1.62 -0.82; N 1.58 1.36 -2.72; N 1.03 3.18 -0.79; Ta 0.08 0.12 -3.57"}, "moving_most_across_the_top": "the guest", "at_the_end": {"neighbours": {"N": {"count": 1, "shortest_Å": 1.75, "mean_Å": 1.75}, "Ta": {"count": 5, "shortest_Å": 2.47, "mean_Å": 2.77}}, "charge_e": -0.13, "volume_Å³": 17.5, "moment_μB": 0.0}, "jump_Å": 3.19, "neighbours_left_behind": 4, "other_atoms_that_moved_over_1_Å": ["N 2.4", "N 2.0", "N 2.0", "N 1.8", "N 1.6", "N 1.1"], "band": [[0.0, 0.0], [0.5, 0.15], [1.4, 0.92], [1.8, 0.64], [2.0, 0.04], [2.1, 0.62], [2.1, -0.03], [2.1, -0.58], [3.1, 0.65], [3.1, 0.42], [3.2, 0.07]], "band's_warnings": ["neb_end_point"], "other_bands'_tops_eV": ["1.78 (unfinished)", "3.75 (unfinished)"], "moved_with_spin": false, "rise_in_the_cell's_pressure_from_start_to_top_GPa": -0.24}, "notes_on_the_results": {"doubts": ["Between its ends the band dips 0.6 eV below both, so the barrier isn't that of leaving the lowest state on the way."]}}, {"cell": 1, "solution_energy_eV": {"r²SCAN": 1.1, "PBEsol": 0.99, "RPBE": 1.28}, "barrier_eV": {"r²SCAN": 0.89, "PBEsol": 0.46, "RPBE": 0.73}, "top_over_the_element_eV": {"r²SCAN": 1.99, "PBEsol": 1.44, "RPBE": 2.01}, "end_over_start_eV": {"r²SCAN": 0.78, "PBEsol": 0.5, "RPBE": 0.6}, "log10_of_the_hop's_rate_per_s": {"100 °C": {"r²SCAN": 0.9, "PBEsol": 6.7, "RPBE": 3.0, "spread": 5.8}, "400 °C": {"r²SCAN": 6.5, "PBEsol": 9.7, "RPBE": 7.7, "spread": 3.2}}, "host_settled_by_eV": {"r²SCAN": 0.03}, "in_r²SCAN": {"start's_distance_from_the_void_Å": 1.2, "at_the_start": {"neighbours": {"N": {"count": 1, "shortest_Å": 1.76, "mean_Å": 1.76}, "Ta": {"count": 4, "shortest_Å": 2.42, "mean_Å": 2.63}}, "charge_e": 0.0, "volume_Å³": 16.3, "moment_μB": 0.0, "atoms_near": "N 0.03 1.67 -0.55; Ta -2.18 1.03 -0.10; Ta -0.02 0.62 -2.42; Ta 2.53 0.17 0.83; N -0.13 -2.77 0.03; N 1.38 1.06 2.19; N -1.61 1.29 1.93; N 2.59 0.51 -1.18; N 2.13 -1.81 0.88; Ta 1.44 -2.31 -1.13; N 0.90 -1.14 -2.62; N -1.83 -1.77 1.82; N -2.07 0.80 -2.31; N -3.12 -0.80 -0.38; Ta -2.15 -2.55 -0.17; Ta 2.07 2.60 -1.01; Ta -0.04 -2.80 2.07"}, "host_atoms_displaced_over_1_Å_at_the_start": {}, "rise_in_the_cell's_pressure_on_insertion_GPa": 1.89, "estimated_change_at_a_relaxed_volume_eV": {"solution_energy": -0.09, "barrier": 0.03}, "at_the_top": {"neighbours": {"N": {"count": 2, "shortest_Å": 1.75, "mean_Å": 1.86}, "Ta": {"count": 5, "shortest_Å": 2.5, "mean_Å": 2.8}}, "charge_e": 0.53, "volume_Å³": 14.9, "moment_μB": 0.0, "atoms_near": "N -0.93 -1.47 0.17; N -0.59 1.84 0.33; Ta -1.14 1.36 -1.76; Ta -2.02 0.50 1.44; Ta 0.99 -2.51 0.50; N 1.37 -1.28 2.06; N 2.37 1.41 0.62; N -2.18 -0.48 -2.00; N 0.76 -2.47 -1.55; N 0.91 1.97 -2.14; Ta 0.93 2.51 1.51; Ta -1.26 -2.24 -1.79; N -2.93 1.28 -0.38; N 0.85 1.19 2.95; N 2.98 -1.38 -0.78; Ta -1.99 -2.42 1.60"}, "moving_most_across_the_top": "N, 2.0 Å from the guest", "at_the_end": {"neighbours": {"N": {"count": 1, "shortest_Å": 1.72, "mean_Å": 1.72}, "Ta": {"count": 5, "shortest_Å": 2.45, "mean_Å": 2.77}}, "charge_e": 0.21, "volume_Å³": 15.9, "moment_μB": 0.0}, "jump_Å": 2.05, "neighbours_left_behind": 4, "other_atoms_that_moved_over_1_Å": [], "band": [[0.0, 0.0], [0.0, -0.03], [0.5, 0.7], [0.8, 0.5], [1.2, 0.41], [1.5, 0.14], [1.9, 0.95], [2.0, 0.79]], "band's_warnings": ["neb_end_point"], "other_bands'_tops_eV": ["1.29", "1.38", "1.83 (unfinished)", "2.09 (unfinished)", "2.13 (unfinished)"], "moved_with_spin": false, "rise_in_the_cell's_pressure_from_start_to_top_GPa": -0.35}}, {"cell": 2, "doubts": ["Some of these results are doubtful; see the notes after them."], "solution_energy_eV": {"r²SCAN": -1.03, "PBEsol": -1.49, "RPBE": -0.77}, "barrier_eV": {"r²SCAN": 4.5, "PBEsol": 4.33, "RPBE": 3.95}, "top_over_the_element_eV": {"r²SCAN": 3.47, "PBEsol": 2.83, "RPBE": 3.18}, "end_over_start_eV": {"r²SCAN": 4.56, "PBEsol": 4.32, "RPBE": 3.97}, "log10_of_the_hop's_rate_per_s": {"100 °C": {"r²SCAN": -47.9, "PBEsol": -45.5, "RPBE": -40.5, "spread": 7.4}, "400 °C": {"r²SCAN": -20.5, "PBEsol": -19.2, "RPBE": -16.4, "spread": 4.1}}, "host_settled_in_another_run_by_eV": {"r²SCAN": 0.79}, "in_r²SCAN": {"start's_distance_from_the_void_Å": 1.5, "at_the_start": {"neighbours": {"Ta": {"count": 6, "shortest_Å": 2.45, "mean_Å": 2.7}}, "charge_e": -1.34, "volume_Å³": 21.7, "moment_μB": 0.0, "atoms_near": "Ta -0.58 0.27 2.37; Ta -1.77 1.75 -0.18; Ta 1.07 -1.42 -1.83; Ta 1.18 1.63 -1.65; Ta 1.07 -2.52 1.17; N 0.92 -1.11 2.62; N 2.52 1.64 0.01; Ta 1.06 2.66 1.20; N 2.43 -2.01 -0.40; N 0.81 0.28 -3.08; N -0.77 2.50 -1.84; N -3.10 0.40 -1.03; N -1.29 -1.51 -2.66; N -0.89 -3.12 0.85; N -2.46 -0.45 2.37; N -2.14 2.11 1.77"}, "host_atoms_displaced_over_1_Å_at_the_start": {"N": 1, "Ta": 1}, "rise_in_the_cell's_pressure_on_insertion_GPa": 0.78, "estimated_change_at_a_relaxed_volume_eV": {"solution_energy": 0.0, "barrier": -0.06}, "at_the_top": {"neighbours": {"Ta": {"count": 6, "shortest_Å": 2.4, "mean_Å": 2.56}}, "charge_e": -1.25, "volume_Å³": 17.6, "moment_μB": 0.0, "atoms_near": "Ta 1.95 -0.15 1.38; Ta -2.24 -0.89 -0.81; Ta -0.90 0.88 2.26; Ta -0.02 1.82 -1.86; Ta -0.68 -1.95 1.60; N -2.30 -0.34 1.19; Ta 0.97 -1.24 -2.13; N 2.36 -1.26 -0.43; N 0.97 1.82 1.78; N -1.83 0.85 -1.83; N -1.01 -1.58 -2.30; N 0.47 -0.77 2.87; N 1.75 0.67 -2.47; N 1.27 2.79 -0.56; Ta -2.66 1.90 -0.22; Ta -0.09 3.45 0.73; N -1.84 2.65 1.58"}, "moving_most_across_the_top": "the guest", "at_the_end": {"neighbours": {"Ta": {"count": 7, "shortest_Å": 2.46, "mean_Å": 2.68}}, "charge_e": -1.2, "volume_Å³": 17.6, "moment_μB": 0.0}, "jump_Å": 3.19, "neighbours_left_behind": 3, "other_atoms_that_moved_over_1_Å": ["N 2.3", "N 1.2"], "band": [[0.0, 0.0], [0.1, 1.09], [0.1, 1.13], [0.1, 2.22], [0.7, 2.67], [0.9, 2.98], [1.6, 3.44], [2.5, 4.48], [2.8, 4.66], [2.9, 4.64], [3.2, 4.59]], "other_bands'_tops_eV": ["6.06", "4.61 (to no well)", "5.37 (unfinished)", "6.34 (unfinished)"], "proposed_paths_that_gave_no_band": 2, "moved_with_spin": false, "rise_in_the_cell's_pressure_from_start_to_top_GPa": 1.66}, "notes_on_the_results": {"doubts": ["The end lies under 0.05 eV below the top, on the band or in the single points, so the guest may fall straight back."]}}, {"cell": 2, "solution_energy_eV": {"r²SCAN": -1.1, "PBEsol": -1.07, "RPBE": -0.65}, "barrier_eV": {"r²SCAN": 1.86, "PBEsol": 1.67, "RPBE": 1.73}, "top_over_the_element_eV": {"r²SCAN": 0.76, "PBEsol": 0.6, "RPBE": 1.08}, "end_over_start_eV": {"r²SCAN": 1.44, "PBEsol": 1.13, "RPBE": 1.34}, "log10_of_the_hop's_rate_per_s": {"100 °C": {"r²SCAN": -12.3, "PBEsol": -9.7, "RPBE": -10.5, "spread": 2.6}, "400 °C": {"r²SCAN": -0.8, "PBEsol": 0.6, "RPBE": 0.2, "spread": 1.4}}, "host_settled_in_another_run_by_eV": {"r²SCAN": 0.6}, "in_r²SCAN": {"start's_distance_from_the_void_Å": 0.4, "at_the_start": {"neighbours": {"Ta": {"count": 7, "shortest_Å": 2.46, "mean_Å": 2.71}}, "charge_e": -1.23, "volume_Å³": 19.1, "moment_μB": 0.0, "atoms_near": "Ta 1.61 0.23 1.84; N -2.24 -0.45 -1.04; Ta 1.75 -1.79 -0.17; Ta -2.05 -0.97 1.10; Ta 0.60 2.39 -1.06; N 2.01 1.82 0.39; Ta -2.25 1.51 -0.43; N 0.99 -1.87 1.90; Ta -1.25 -2.24 -1.45; N 2.64 -0.35 -1.49; Ta 1.08 -0.59 -2.84; N -1.09 2.85 0.72; N -2.88 0.96 1.46; N 0.84 1.52 -2.93; N 0.37 -3.35 -0.55; N -1.33 2.37 -2.12; N -0.94 -0.99 -3.20"}, "host_atoms_displaced_over_1_Å_at_the_start": {"N": 2, "Ta": 1}, "rise_in_the_cell's_pressure_on_insertion_GPa": 0.85, "estimated_change_at_a_relaxed_volume_eV": {"solution_energy": -0.01, "barrier": 0.01}, "at_the_top": {"neighbours": {"Ta": {"count": 6, "shortest_Å": 2.52, "mean_Å": 2.68}}, "charge_e": -1.33, "volume_Å³": 21.0, "moment_μB": 0.0, "atoms_near": "Ta 1.22 0.72 -2.09; Ta 0.41 2.47 0.47; Ta 2.10 -1.23 0.75; Ta -2.08 0.11 -1.48; N 2.70 0.25 -0.79; Ta -1.46 -2.44 0.03; N -2.82 -0.61 0.27; N -1.85 2.17 -0.85; N -1.36 -1.84 -1.99; Ta -2.44 1.54 0.99; N 1.01 -1.26 2.63; N 0.72 1.95 2.47; N 1.26 2.63 -1.60; N -0.87 0.88 -3.09; N -1.72 0.88 2.85; Ta 0.05 0.18 3.55"}, "moving_most_across_the_top": "N, 3.0 Å from the guest", "at_the_end": {"neighbours": {"Ta": {"count": 5, "shortest_Å": 2.53, "mean_Å": 2.65}}, "charge_e": -1.3, "volume_Å³": 21.9, "moment_μB": 0.0}, "jump_Å": 2.22, "neighbours_left_behind": 4, "other_atoms_that_moved_over_1_Å": ["N 2.1", "N 1.0"], "band": [[0.0, 0.0], [0.1, 0.18], [0.4, 0.7], [1.1, 1.65], [1.7, 1.68], [1.9, 1.88], [2.1, 1.61], [2.2, 1.49], [2.2, 1.36], [2.2, 1.36], [2.2, 1.42]], "band's_warnings": ["neb_end_point"], "other_bands'_tops_eV": ["2.20", "2.40 (unfinished)", "2.98 (unfinished)", "3.58 (unfinished)", "4.88 (unfinished)"], "moved_with_spin": false, "rise_in_the_cell's_pressure_from_start_to_top_GPa": -0.34}}, {"cell": 3, "took_the_site_of_a_host_atom": "N", "solution_energy_eV": {"r²SCAN": -1.37, "PBEsol": -1.55, "RPBE": -1.04}, "barrier_eV": {"r²SCAN": 3.22, "PBEsol": 2.85, "RPBE": 3.05}, "top_over_the_element_eV": {"r²SCAN": 1.85, "PBEsol": 1.3, "RPBE": 2.01}, "end_over_start_eV": {"r²SCAN": 2.57, "PBEsol": 2.23, "RPBE": 2.39}, "log10_of_the_hop's_rate_per_s": {"100 °C": {"r²SCAN": -30.5, "PBEsol": -25.6, "RPBE": -28.3, "spread": 4.9}, "400 °C": {"r²SCAN": -10.9, "PBEsol": -8.2, "RPBE": -9.7, "spread": 2.7}}, "in_r²SCAN": {"start's_distance_from_the_void_Å": 1.7, "at_the_start": {"neighbours": {"Ta": {"count": 6, "shortest_Å": 2.52, "mean_Å": 2.69}}, "charge_e": -1.35, "volume_Å³": 22.0, "moment_μB": 0.0, "atoms_near": "Ta 1.20 -2.20 -0.26; Ta -1.39 -1.96 0.78; Ta 0.94 -0.30 2.36; Ta 0.37 2.32 1.01; N 0.55 -2.29 1.76; Ta -2.13 1.00 1.86; Ta 2.50 0.75 -1.46; N 0.86 1.23 -2.62; N -2.95 -0.46 0.54; N -0.37 1.28 2.78; N 1.89 2.46 -0.42; N 2.79 -1.16 -1.10; N -0.63 -3.09 -0.81; Ta -3.03 1.16 -0.88; N -2.32 0.33 -2.44; N 2.04 1.51 2.35"}, "host_atoms_displaced_over_1_Å_at_the_start": {"N": 1}, "rise_in_the_cell's_pressure_on_insertion_GPa": 1.49, "estimated_change_at_a_relaxed_volume_eV": {"solution_energy": -0.04, "barrier": -0.01}, "at_the_top": {"neighbours": {"N": {"count": 1, "shortest_Å": 1.75, "mean_Å": 1.75}, "Ta": {"count": 5, "shortest_Å": 2.42, "mean_Å": 2.8}}, "charge_e": -0.13, "volume_Å³": 18.5, "moment_μB": 0.0, "atoms_near": "N -1.12 0.88 -1.01; Ta 1.76 -1.51 0.72; Ta -0.87 -1.40 1.80; N 0.00 -2.73 0.24; N 1.52 1.94 -1.52; N -2.34 0.16 1.80; Ta -2.32 1.85 0.33; Ta 0.49 -2.32 -1.90; N -0.07 -0.71 -3.01; Ta -0.13 1.46 -2.77; N 1.06 -1.39 2.78; Ta -2.25 -0.59 -2.39; N 3.39 -0.46 0.12; Ta 3.12 1.43 -0.33"}, "moving_most_across_the_top": "the guest", "at_the_end": {"neighbours": {"N": {"count": 1, "shortest_Å": 1.72, "mean_Å": 1.72}, "Ta": {"count": 7, "shortest_Å": 2.39, "mean_Å": 2.82}}, "charge_e": -0.1, "volume_Å³": 16.8, "moment_μB": 0.0}, "jump_Å": 2.3, "neighbours_left_behind": 4, "other_atoms_that_moved_over_1_Å": [], "band": [[0.0, 0.0], [0.1, 0.04], [0.1, 0.24], [0.1, 0.76], [0.5, 2.0], [1.0, 2.77], [1.5, 3.15], [2.0, 2.78], [2.3, 2.5]], "other_bands'_tops_eV": ["3.23", "3.34", "3.57 (unfinished)", "3.58 (unfinished)", "5.23 (unfinished)"], "moved_with_spin": false, "rise_in_the_cell's_pressure_from_start_to_top_GPa": 0.2}}, {"cell": 3, "solution_energy_eV": {"r²SCAN": 0.93, "PBEsol": 0.59, "RPBE": 1.13}, "barrier_eV": {"r²SCAN": 1.11, "PBEsol": 0.89, "RPBE": 0.92}, "top_over_the_element_eV": {"r²SCAN": 2.04, "PBEsol": 1.48, "RPBE": 2.04}, "end_over_start_eV": {"r²SCAN": 0.8, "PBEsol": 0.81, "RPBE": 0.63}, "log10_of_the_hop's_rate_per_s": {"100 °C": {"r²SCAN": -2.1, "PBEsol": 0.9, "RPBE": 0.5, "spread": 3.0}, "400 °C": {"r²SCAN": 4.9, "PBEsol": 6.5, "RPBE": 6.3, "spread": 1.6}}, "in_r²SCAN": {"start's_distance_from_the_void_Å": 2.0, "at_the_start": {"neighbours": {"N": {"count": 2, "shortest_Å": 1.67, "mean_Å": 1.69}, "Ta": {"count": 4, "shortest_Å": 2.5, "mean_Å": 2.74}}, "charge_e": 1.21, "volume_Å³": 12.4, "moment_μB": 0.0, "atoms_near": "N -0.03 -0.55 1.58; N 0.21 -1.17 -1.23; Ta -1.48 2.01 -0.18; Ta 1.83 0.41 1.72; N -1.11 1.06 -2.09; Ta -2.02 -0.88 -1.64; N 2.72 -0.57 0.35; N -1.23 2.03 1.86; N -3.05 0.49 -0.30; N 0.23 3.06 -0.77; Ta 0.46 -0.24 -3.13; N 0.96 -3.01 0.51; N -2.16 -2.51 -0.29; Ta 0.40 -2.39 2.34; N 1.64 2.49 1.62; Ta 2.33 -2.31 -0.88; Ta -0.78 0.45 3.35"}, "host_atoms_displaced_over_1_Å_at_the_start": {}, "rise_in_the_cell's_pressure_on_insertion_GPa": 1.15, "estimated_change_at_a_relaxed_volume_eV": {"solution_energy": -0.02, "barrier": 0.0}, "at_the_top": {"neighbours": {"N": {"count": 2, "shortest_Å": 1.75, "mean_Å": 1.98}, "Ta": {"count": 5, "shortest_Å": 2.51, "mean_Å": 2.81}}, "charge_e": 0.5, "volume_Å³": 14.5, "moment_μB": 0.0, "atoms_near": "N 1.19 -0.93 0.88; N -1.12 -1.79 -0.64; Ta 0.37 0.13 2.48; Ta -0.63 -0.65 -2.38; N -2.22 0.55 -1.23; N 1.65 -1.19 -1.90; Ta 2.77 -0.22 -0.37; N -0.97 2.66 -0.09; N -1.34 -0.77 2.43; N 0.25 1.37 -2.53; Ta 1.14 -2.81 -0.23; Ta -2.64 1.60 0.61; N 2.54 1.92 0.38; N 0.38 2.19 2.41; Ta 0.98 3.24 0.75; Ta -3.12 -1.36 -1.00"}, "moving_most_across_the_top": "the guest", "at_the_end": {"neighbours": {"N": {"count": 2, "shortest_Å": 1.69, "mean_Å": 1.94}, "Ta": {"count": 6, "shortest_Å": 2.45, "mean_Å": 2.71}}, "charge_e": 0.21, "volume_Å³": 14.0, "moment_μB": 0.0}, "jump_Å": 3.29, "neighbours_left_behind": 5, "other_atoms_that_moved_over_1_Å": [], "band": [[0.0, 0.0], [0.2, 0.25], [0.7, 0.92], [1.0, 0.7], [1.1, 0.53], [1.4, 1.04], [1.9, 0.54], [2.2, 0.68], [2.5, 0.58], [2.8, 0.67], [3.3, 0.75]], "band's_warnings": ["neb_end_point"], "other_bands'_tops_eV": ["1.04", "1.20", "1.68 (unfinished)", "1.71 (unfinished)", "1.84 (unfinished)"], "moved_with_spin": false, "rise_in_the_cell's_pressure_from_start_to_top_GPa": 0.05}}], "run_times": ["a search for paths on the learned potential PET-MAD-S 1.6 (118 atoms): 2,826 s on 16 vCPUs (Intel Xeon).", "r²SCAN relaxations and elastic bands in our DFT code, for a guest in a void, 15 runs (118 atoms): 1,006 to 4,601 s each on 16 vCPUs (AMD EPYC 9755, Intel Xeon, Intel Xeon 6975P-C).", "searches for saddles and their ends with a learned potential, and not DFT, 9 runs (118 atoms): 27 to 196 s each on one shared H100.", "searches for lower electronic states, and single points in r²SCAN, PBEsol and RPBE, in our DFT code, 5 runs (117 to 118 atoms): 1,484 to 9,145 s each on 16 vCPUs (AMD EPYC, AMD EPYC 9755, Intel Xeon).", "a search for paths on the learned potential PET-MAD-S 1.6, 2 runs (118 atoms): 2,750 to 2,936 s each on 4 vCPUs (AMD EPYC).", "r²SCAN relaxations and elastic bands in our DFT code, for a guest in a void, 2 runs (118 atoms): 105 to 176 s each on one H100.", "searches for lower electronic states, and single points in r²SCAN, PBEsol and RPBE, in our DFT code, 4 runs (117 to 118 atoms): 46 to 144 s each on one H100.", "r²SCAN relaxation of an element's crystal in our DFT code (4 atoms): 27 s on 8 vCPUs (AMD EPYC).", "PBEsol relaxation of an element's crystal in our DFT code (4 atoms): 21 s on 8 vCPUs (AMD EPYC).", "RPBE relaxation of an element's crystal in our DFT code (4 atoms): 36 s on 8 vCPUs (AMD EPYC).", "searches for lower electronic states, and single points in r²SCAN, PBEsol and RPBE, in our DFT code (117 atoms): 42 s on one H200."]}